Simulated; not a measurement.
{"formula": "Ba3MgGeN4", "space_group": "Pnna", "property": "orbital make-up of the electronic states", "method": {"name": "r²SCAN, with Löwdin's projections of the states", "program": "our DFT code", "known_error": "In our tests on 61 crystals, our DFT code and VASP agreed within 0.05 eV on a centre and 1 point on a share nine times in ten, but another choice of orbitals often changes a share by 10 to 60% of itself, and typically moves a centre by 0.1 eV, or by 0.3 for an early metal's d and 0.7 for a metal's p."}, "notes": ["Our DFT code projects the states on free atoms' orbitals, made orthogonal by Löwdin's method, and our own script averages over energy, so counts and shares are approximate.", "A shell's centre is the mean energy of the middle 80% of its filled states, over all its element's atoms, and its marks are the means around their 10% and 90% points. Its count includes its share of the bonds, so a formally empty shell has one too.", "What a shell has below the lowest energy that is counted, as in the 2s bands of N, O and F, is left out, so its count can be short.", "Energies are from the valence-band top, and states are counted down to −12 eV, or −17 for Ba 5p and Ge 4s. A shell may have gaps between its marks, so its centre is a mean and needn't be a level. Weight in a distant band can pull a mark far out, and the centre too.", "The shares of the highest filled and the lowest empty state are means over any states that are degenerate with them. Those within 0.3 eV can differ, since a flatter band nearby can outweigh that state.", "The empty d shell of Ba is projected on for the shares, and not for the counts.", "The d shell of Ba is wide enough to take in part of the neighbours' states, so its weight in the filled states can be too high.", "These states are calculated without spin–orbit coupling, which would split Ba 5p.", "The remaining notes are on the crystal's structure and ground state.", "The gap in r²SCAN is typically 20 to 30% too narrow, by our tests."], "caution": "Some of these results are doubtful; see the notes after them.", "structure": {"cell": {"a": 6.217, "b": 10.576, "c": 10.141}, "sites": [["Ba", "4c", 0.25, 0, 0.0904], ["Ba", "8e", 0.1147, 0.1558, 0.41], ["Mg", "4d", 0.6618, 0.25, 0.25], ["Ge", "4c", 0.25, 0, 0.7666], ["N", "8e", 0.0282, 0.0838, 0.6661], ["N", "8e", 0.1315, 0.6352, 0.6334]], "relaxed_in": "r²SCAN", "starting_structure": "a calculated one from the Materials Project"}, "values": {"filled_shells": {"Ba 5p": {"electrons_per_atom": 5.9, "centre_eV": -12.48, "lower_mark_eV": -14.0, "upper_mark_eV": -11.5}, "Ge 4s": {"electrons_per_atom": 1.0, "centre_eV": -10.06, "lower_mark_eV": -15.5, "upper_mark_eV": -5.8}, "Ge 4p": {"electrons_per_atom": 1.4, "centre_eV": -3.41, "lower_mark_eV": -8.8, "upper_mark_eV": -2.6}, "N 2p": {"electrons_per_atom": 4.6, "centre_eV": -1.59, "lower_mark_eV": -3.8, "upper_mark_eV": -0.4}}, "shares_within_0.3_eV_of_the_valence_band_top_percent": {"N 2p": 89, "Ba 5d": 5, "the rest": 6}, "shares_within_0.3_eV_of_the_conduction_band_bottom_percent": {"Ba 5d": 44, "N 2p": 7, "Ge 4s": 1, "the rest": 48}, "shares_of_the_highest_filled_state_percent": {"N 2p": 91, "Ba 5d": 3, "the rest": 6}, "shares_of_the_lowest_empty_state_percent": {"Ba 5d": 34, "N 2p": 4, "Ge 4s": 1, "the rest": 61}}, "ground_state": {"method": "r²SCAN", "program": "our DFT code", "energy_above_hull_meV_per_atom": 0, "magnetic_order": "none"}, "notes_on_the_results": {"notes": ["The highest energy at which Ba 5p holds most of the states is −11.16 eV, and the next band begins 5.00 eV above that.", "The rest of the states lies in shells that aren't named, such as most elements' outer s, or in no orbital, as between the atoms. At the conduction-band bottom it is so large that the named shells are a poor description. Most metals' empty p shells aren't projected on, so their neighbours' counts and shares take in part of that weight."]}, "run_times": {"this_property": ["Our DFT code, r²SCAN single point with density of states, 2 runs (36 atoms, 36 k-points, 324-point k-mesh for the density of states): 72 to 83 s each on 16 vCPUs (AMD EPYC).", "Of these, the runs added for the analysis of the shells (methods run: r²SCAN) used 22 vCPU-minutes.", "Of these, the runs added for the analysis of the band edges (methods run: r²SCAN) used 19 vCPU-minutes.", "A calculation may also rest on runs that weren't added for it."]}}